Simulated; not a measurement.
{"film": "amorphous SiO₂ with one OH group to six Si", "gas": "HF", "method": "Plane-wave PAW DFT in VASP 6.6.1, at Γ, in fixed periodic cells with one neutral molecule or atom of the gas. The learned potential PET-MAD-S 1.6, with D3, proposed the sites and paths, and chose the optimiser's steps. Any structure here was then relaxed on r²SCAN+rVV10's own forces, with a cutoff of 400 eV and VASP's standard PAW datasets for most non-metals. Those settings also gave the vibrations, and leave multiple bonds such as N₂'s about 1% too long. Energies are single points at those structures, with more accurate datasets and a cutoff of 600 eV, in r²SCAN+rVV10, rev-vdW-DF2, PBE0-D3(BJ) and r²SCAN. The last lacks long-range dispersion, and any of them may prefer another site or path than the first's. Spin is assumed to be absent. Energies have no zero-point or thermal term, unless they say so.", "cells": "The film is modelled by 5 periodic cells, with no surface, which were chosen from 12 for a low energy and a wide gap. Each was built from chosen groups, with no dangling bond, by Wooten, Winer and Weaire's bond switching on our own rough springs, at a chosen 2.15 g/cm³, so its chemistry is assumed, and a deposited film has more defects. The learned potential PET-MAD-S 1.6 then relaxed each, with or without a brief anneal, and kept whichever of 60 or more local disturbances lowered it, and r²SCAN+rVV10 relaxed it to zero stress. This case tried 5 of them, with their atoms relaxed again in VASP.", "check_against_measurements": "This case has no verdict of its own. r²SCAN+rVV10's medians, with zero-point energy, were compared with measurements by marks that were set beforehand. Plain, melt-quenched amorphous SiO₂ passes, against silica glass. For He, Ne, H₂, O₂, Ar and N₂ the barriers to diffusion are off by 0.11 eV (14%) on average, and the permeabilities, at 200 to 1,000 °C, by a factor of 5. With Kr too, the permeabilities' activation energies are off by 0.16 eV (19%). Ar's barriers are too high, and O₂'s and N₂'s too low. SiO₂ of ordinary density that was built by bond switching is too open: its permeabilities are about 30 times too high, and their activation energies just miss their mark of 25%. A looser set of four barriers to diffusion, whose real films may differ from these cells, is off by 44%, and misses its mark of 35%. He's in amorphous ZrSiO₄ is within 1%, and water's is too low by under 10% in SiO₂ and by about a quarter in porous SiCOH, but H₂'s in hydrogenated carbon is six times too high. Against membranes that probably have pores or defects, with no mark, the activation energies of He and H₂ in SiC:H are six to eight times too high, and in the most methylated SiCOH, He's is about 20% too high and CO₂'s a third of the measured one. So a deposited film may pass a gas far more easily than these cells do.", "known_errors": "These are of the barrier to permeation in r²SCAN+rVV10, with percentages of the values' mean size. A case's cells scatter by 0.42 eV (37%) on average, as a standard deviation, so a median of five is itself rough. In cells of 22 films, nearly all of light elements, eight k-points or single points in a second code (our DFT code) each moved it by under 0.01 eV (under 1%) on average. Relaxing at the final settings moved it by 0.02 eV (1%), mostly through one cell that fell by a fifth. In the learned potential, eight copies of the cell with one molecule lowered it by 0.04 eV (3%) on average, and by up to 0.12 eV, in the 20 that converged. A harder search from another seed gave the same value, to 0.03 eV, in 24 of 28 cells, a lower one in two, a higher one in one, and no path in one. ", "film_alone": {"atoms_in_a_cell": {"Si": 36, "O": 75, "H": 6}, "density_g_per_cm3": 2.19, "median_gap_at_Γ_eV": {"r²SCAN+rVV10": 6.13, "rev-vdW-DF2": 5.36, "PBE0-D3(BJ)": 8.2, "r²SCAN": 6.26}}, "definitions": "A cell's path is the lowest that was found on which the gas can go on without end, in any one direction, through the periodic film. A window is a narrow place between two voids, and a top is a maximum of the energy along a path. The barrier to permeation is the highest top's energy minus the free gas's, and is negative where the whole path lies below that. The barrier to diffusion is that top's energy minus the cell's lowest site's, for a gas that has come to equilibrium among the sites. The gas has to stay whole, with no new covalent bond, though it may bind to a metal's ion, and H₂O, NH₃, HF and H₂ to any cation. Nothing here includes pinholes, cracks, grain boundaries, pores wider than a cell or transport after a reaction, any of which can carry far more in a real film. The potential searched the windows, dropping any hop in which the gas reacts, and it alone shows that a path joins up. DFT converged those of its tops that could be the highest, and their rivals, and then relaxed to both sides of the highest. A ring is a loop of the film's bonds at that top. The gas is followed in straight lines from the top to the minima on both sides, and may cross the smallest ring well before or after the top, which counts only if that ring is still whole. A larger ring is also named if one was found around the gas at the top. A top's lowest vibration is taken for the one along the path, and is left out. The gas's vibrations are harmonic, with the film held. One whose force constant is negative or under 0.05 eV/Å² is listed as soft, and is raised to that wherever it's used. The film's strain energy is that of its atoms as they stand, with the gas taken away, minus the relaxed film's. Two of the film's atoms count as bonded up to 0.33 Å beyond their covalent radii's sum, but not a metal to a metal, Si or Ge, nor two cations that only share an edge. A bond is listed as broken or made only if their distance also changes by more than 0.5 Å.", "cells_with_a_value": 5, "doubts": ["Some of these results are doubtful; see the notes after them."], "median_barrier_to_permeation_eV": {"r²SCAN+rVV10": -0.04, "rev-vdW-DF2": 0.15, "PBE0-D3(BJ)": 0.09, "r²SCAN": 0.1}, "methods_with_dispersion_agree_on_that": {"on_the_sign": false, "spread_eV": 0.19}, "median_barrier_to_diffusion_eV": {"r²SCAN+rVV10": 0.63, "rev-vdW-DF2": 0.71, "PBE0-D3(BJ)": 0.64, "r²SCAN": 0.63}, "r²SCAN+rVV10's_medians_with_the_gas's_zero-point_energy_eV": {"permeation": 0.04, "diffusion": 0.64}, "rough_permeability": {"about": "By transition-state theory at each cell's highest top alone: (kT/h) × (q_top/q_gas) × exp(−E/kT) × L²/(3V) ÷ RT. E is the barrier to permeation with no zero-point energy, L the path's repeat and V the cell's volume. q_top is the partition function of the gas's vibrations there, less the lowest, and q_gas the free ideal gas's in a unit volume, both from the bottoms of their wells. Every method takes r²SCAN+rVV10's vibrations. For a dilute gas, the flux through a film is this times the difference in pressure, divided by the thickness. It leaves out other paths and tops, tunnelling, the film's own motion and any change in the film on heating. It's therefore uncertain by a power of ten at best, and by many where the barrier is high, the film is cold or the cells differ. At 25 °C the median cell's lowest site would be half full at about 1e1 Pa, above which the gas isn't dilute and this may not hold.", "median_log10_of_mol_per_m_s_Pa": {"25 °C": {"r²SCAN+rVV10": -15.4, "rev-vdW-DF2": -18.7, "PBE0-D3(BJ)": -17.6, "r²SCAN": -17.9}, "200 °C": {"r²SCAN+rVV10": -15.3, "rev-vdW-DF2": -17.4, "PBE0-D3(BJ)": -16.7, "r²SCAN": -16.9}, "400 °C": {"r²SCAN+rVV10": -15.3, "rev-vdW-DF2": -16.7, "PBE0-D3(BJ)": -16.2, "r²SCAN": -16.3}}, "r²SCAN+rVV10's_in_each_cell": {"25 °C": [-20.4, -10.6, -18.2, -13.0, -15.4], "200 °C": [-18.5, -12.1, -17.2, -13.6, -15.3], "400 °C": [-17.5, -12.8, -16.7, -13.9, -15.3]}}, "by_cell": {"cell 1": {"search": "The potential tried 74 windows and relaxed 70 hops among 122 sites, in 38,766 force calls. The path repeats after 16.9 Å. DFT was run at 3 of its 10 tops, and at 7 of rival paths.", "highest_top": {"energy_above_the_free_gas_eV": {"r²SCAN+rVV10": 0.26, "rev-vdW-DF2": 0.43, "PBE0-D3(BJ)": 0.42, "r²SCAN": 0.41}, "r²SCAN+rVV10": {"it_is": "a converged saddle", "zero-point_energy_above_the_free_gas's_eV": 0.09, "gas's_wavenumbers_per_cm": [300, 340, 740, 930, 3180], "gas's_bonds_Å": [0.969], "nearest_contacts_Å": "H···O 1.54, F···H 1.70, H···O 2.07, H···H 2.27, H···Si 2.44, F···O 2.51", "gas's_Bader_charge": -0.05, "from_its_centre_to_the_untouched_film's_nearest_atom_Å": 2.14, "film's_largest_move_Å": "H 1.28", "film's_strain_energy_eV": 0.51, "film's_bonds_changed": "none", "gas's_atoms_from_its_centre_Å": "F 0.01 -0.03 -0.04; H -0.25 0.52 0.72", "film's_atoms_within_4_Å_of_that_centre": "H 1.45 -0.34 -0.88; O -1.34 1.20 1.56; O 1.51 1.42 1.34; O -2.29 0.68 -0.86; O -0.82 -1.49 -1.89; O 1.89 -1.18 1.25; O 1.81 -0.87 -1.62; Si -2.67 0.77 0.70; H -0.88 -2.74 -0.23; Si -2.01 -0.40 -2.05; Si 0.70 -1.68 -2.46; Si 2.35 0.20 1.96; H -1.40 1.25 2.54; O -3.07 -0.72 1.19; O -1.34 -3.15 0.51; Si 1.17 2.95 1.72; O 0.32 3.64 0.55; O -1.67 0.49 -3.35; Si 2.84 -2.45 0.88; O 3.05 1.92 -1.52"}}, "barrier_to_diffusion_eV": {"r²SCAN+rVV10": 0.82, "rev-vdW-DF2": 0.91, "PBE0-D3(BJ)": 0.89, "r²SCAN": 0.84}, "the_step_across_that_top_in_r²SCAN+rVV10": {"gas's_move_Å": 2.9, "film's_largest_move_Å": 1.8, "smallest_ring_found_that_the_gas_passes_through": "Si₉O₉", "top_above_the_minima_on_its_two_sides,_at_the_relaxations'_settings_eV": [0.24, 0.66]}}, "cell 2": {"search": "The potential tried 76 windows and relaxed 127 hops among 91 sites, in 55,371 force calls. The path repeats after 11.9 Å. DFT was run at 8 of its 14 tops, and at 8 of rival paths.", "highest_top": {"energy_above_the_free_gas_eV": {"r²SCAN+rVV10": -0.3, "rev-vdW-DF2": -0.23, "PBE0-D3(BJ)": -0.22, "r²SCAN": -0.17}, "r²SCAN+rVV10": {"zero-point_energy_above_the_free_gas's_eV": 0.07, "gas's_wavenumbers_per_cm": [100, 190, 570, 670, 3700], "gas's_bonds_Å": [0.946], "nearest_contacts_Å": "H···O 1.72, H···Si 2.68, F···O 2.82, H···O 2.82, H···Si 2.89, F···O 2.91", "gas's_Bader_charge": -0.03, "from_its_centre_to_the_untouched_film's_nearest_atom_Å": 2.63, "film's_largest_move_Å": "H 0.89", "film's_strain_energy_eV": 0.09, "film's_bonds_changed": "none", "gas's_atoms_from_its_centre_Å": "F 0.03 0.04 0.00; H -0.55 -0.70 0.08", "film's_atoms_within_4_Å_of_that_centre": "O -1.97 -1.68 0.08; O 2.66 -0.61 0.76; O 1.82 1.90 1.34; O -2.92 0.84 0.01; Si 2.54 0.56 1.88; O -1.44 2.73 1.14; Si -3.20 -0.70 -0.35; Si -2.76 1.82 1.30; O 1.72 -0.01 3.14; O -0.30 -3.60 -0.30; Si -1.79 -3.32 0.20; O -2.59 0.94 2.65; Si 3.56 -1.57 -0.15"}}, "barrier_to_diffusion_eV": {"r²SCAN+rVV10": 0.43, "rev-vdW-DF2": 0.41, "PBE0-D3(BJ)": 0.38, "r²SCAN": 0.42}, "the_step_across_that_top_in_r²SCAN+rVV10": {"gas's_move_Å": 3.0, "film's_largest_move_Å": 0.2, "smallest_ring_found_that_the_gas_passes_through": "Si₉O₉", "top_above_the_minima_on_its_two_sides,_at_the_relaxations'_settings_eV": [0.03, 0.06]}}, "cell 3": {"search": "The potential tried 74 windows and relaxed 112 hops among 105 sites, in 56,758 force calls. The path repeats after 12.2 Å. DFT was run at 5 of its 14 tops, and at 11 of rival paths.", "highest_top": {"energy_above_the_free_gas_eV": {"r²SCAN+rVV10": 0.12, "rev-vdW-DF2": 0.27, "PBE0-D3(BJ)": 0.24, "r²SCAN": 0.26}, "r²SCAN+rVV10": {"it_is": "a converged saddle", "zero-point_energy_above_the_free_gas's_eV": 0.08, "gas's_wavenumbers_per_cm": [270, 360, 940, 1110, 2680], "gas's_bonds_Å": [0.998], "nearest_contacts_Å": "H···O 1.47, F···H 1.64, F···H 1.72, F···O 2.40, H···O 2.41, F···O 2.45", "gas's_Bader_charge": -0.05, "from_its_centre_to_the_untouched_film's_nearest_atom_Å": 1.67, "film's_largest_move_Å": "H 0.77", "film's_strain_energy_eV": 0.65, "film's_bonds_changed": "none", "gas's_atoms_from_its_centre_Å": "F 0.00 -0.01 -0.05; H -0.09 0.27 0.90", "film's_atoms_within_4_Å_of_that_centre": "H 1.54 -0.58 -0.02; H 0.67 1.53 -0.42; O 2.39 -0.18 0.18; O -0.37 0.89 2.21; O -2.12 -1.22 -0.23; O -2.14 1.45 0.44; O 0.93 2.46 -0.35; Si -2.64 0.28 -0.58; H -1.52 0.28 -2.55; O -0.49 -2.91 1.11; Si -1.84 1.66 2.00; O -2.30 0.65 -2.11; Si -1.90 -2.71 0.32; Si 0.84 1.27 3.30; O 2.15 1.84 2.59; Si 2.44 2.90 -0.70; Si 3.68 -0.94 0.69; O 1.62 0.90 -3.52"}}, "barrier_to_diffusion_eV": {"r²SCAN+rVV10": 0.89, "rev-vdW-DF2": 0.99, "PBE0-D3(BJ)": 0.93, "r²SCAN": 0.91}, "the_step_across_that_top_in_r²SCAN+rVV10": {"gas's_move_Å": 2.0, "film's_largest_move_Å": 1.7, "smallest_ring_found_that_the_gas_passes_through": "Si₁₁O₁₁", "top_above_the_minima_on_its_two_sides,_at_the_relaxations'_settings_eV": [0.65, 0.05]}}, "cell 4": {"search": "The potential tried 74 windows and relaxed 60 hops among 79 sites, in 37,744 force calls. The path repeats after 12.1 Å. DFT was run at 3 of its 8 tops, and at 7 of rival paths.", "highest_top": {"energy_above_the_free_gas_eV": {"r²SCAN+rVV10": -0.15, "rev-vdW-DF2": -0.02, "PBE0-D3(BJ)": -0.05, "r²SCAN": -0.01}, "r²SCAN+rVV10": {"it_is": "a converged saddle", "zero-point_energy_above_the_free_gas's_eV": 0.07, "gas's_wavenumbers_per_cm": [90, 240, 500, 660, 3720], "gas's_bonds_Å": [0.945], "nearest_contacts_Å": "H···O 1.73, F···O 2.59, H···Si 2.61, H···O 2.71, H···O 2.87, F···O 3.06", "gas's_Bader_charge": -0.03, "from_its_centre_to_the_untouched_film's_nearest_atom_Å": 2.17, "film's_largest_move_Å": "O 0.57", "film's_strain_energy_eV": 0.21, "film's_bonds_changed": "none", "gas's_atoms_from_its_centre_Å": "F 0.03 0.01 -0.04; H -0.58 -0.09 0.68", "film's_atoms_within_4_Å_of_that_centre": "O -1.06 0.25 2.30; O 0.00 -1.59 -2.08; O 0.36 2.32 1.48; Si 0.01 1.39 2.74; O 1.90 0.18 -2.45; Si 1.58 -1.39 -2.39; O -1.54 0.56 -2.77; Si -1.27 -1.04 -2.88; O 2.51 -1.96 -1.22; O -3.42 0.27 0.39; O 1.34 0.61 3.19; O -1.03 -3.07 1.60; O 1.03 -3.68 0.07; O 0.48 2.30 -3.12; H -3.91 -0.49 0.04; Si 1.96 1.67 -3.01; O -2.55 -1.92 -2.39; Si 0.61 3.82 0.98; Si -2.29 -0.23 3.26"}}, "barrier_to_diffusion_eV": {"r²SCAN+rVV10": 0.59, "rev-vdW-DF2": 0.59, "PBE0-D3(BJ)": 0.56, "r²SCAN": 0.58}, "the_step_across_that_top_in_r²SCAN+rVV10": {"gas's_move_Å": 4.0, "film's_largest_move_Å": 0.4, "smallest_ring_found_that_the_gas_passes_through": "Si₉O₉", "top_above_the_minima_on_its_two_sides,_at_the_relaxations'_settings_eV": [0.18, 0.44]}}, "cell 5": {"search": "The potential tried 74 windows and relaxed 63 hops among 81 sites, in 36,340 force calls. The path repeats after 12.0 Å. DFT was run at 1 of its 11 tops, and at 3 of rival paths.", "highest_top": {"energy_above_the_free_gas_eV": {"r²SCAN+rVV10": -0.04, "rev-vdW-DF2": 0.15, "PBE0-D3(BJ)": 0.09, "r²SCAN": 0.1}, "r²SCAN+rVV10": {"it_is": "a converged saddle", "zero-point_energy_above_the_free_gas's_eV": 0.08, "gas's_wavenumbers_per_cm": [160, 300, 740, 910, 3350], "gas's_bonds_Å": [0.961], "nearest_contacts_Å": "H···O 1.59, H···H 2.24, H···Si 2.38, F···O 2.52, F···O 2.64, F···O 2.65", "gas's_Bader_charge": -0.04, "from_its_centre_to_the_untouched_film's_nearest_atom_Å": 2.08, "film's_largest_move_Å": "H 0.92", "film's_strain_energy_eV": 0.27, "film's_bonds_changed": "none", "gas's_atoms_from_its_centre_Å": "F -0.04 0.03 0.01; H 0.69 -0.59 -0.14", "film's_atoms_within_4_Å_of_that_centre": "O 1.60 -1.31 -1.21; O 0.02 0.06 2.52; O 1.03 1.11 -2.17; O -2.33 0.25 1.29; H 1.36 2.33 -0.24; Si 0.99 -0.49 -2.49; O -0.49 -1.02 -2.74; Si -1.52 -0.42 2.54; H 2.56 -1.35 -1.09; O -1.45 2.71 0.36; Si -2.63 1.85 1.03; Si 0.73 1.42 3.00; O 1.14 3.25 -0.03; Si -0.14 3.48 0.95; O 2.26 1.36 2.50; O -1.51 -2.02 2.67; O 0.11 2.79 2.42; O 3.68 -0.22 0.90; Si 0.60 2.43 -2.99"}}, "barrier_to_diffusion_eV": {"r²SCAN+rVV10": 0.63, "rev-vdW-DF2": 0.71, "PBE0-D3(BJ)": 0.64, "r²SCAN": 0.63}, "the_step_across_that_top_in_r²SCAN+rVV10": {"gas's_move_Å": 3.8, "film's_largest_move_Å": 1.0, "smallest_ring_found_that_the_gas_passes_through": "Si₁₂O₁₂", "larger_ring_found_around_the_gas_at_the_top": "Si₁₃O₁₃", "top_above_the_minima_on_its_two_sides,_at_the_relaxations'_settings_eV": [0.55, 0.29]}}}, "notes_on_the_results": {"doubts": ["The search in cell 2 stopped at its limit, so a lower path is more likely to have been missed there."]}, "run_times": ["r²SCAN+rVV10 relaxation and vibrations of the free gas, in VASP (2 atoms): 341 s on 16 vCPUs (Intel Xeon).", "single points in r²SCAN+rVV10, then rev-vdW-DF2, then r²SCAN, then PBE0-D3(BJ), in VASP, 16 runs (2 to 119 atoms): 238 to 2,198 s each on 16 vCPUs (AMD EPYC, Intel Xeon).", "r²SCAN+rVV10 relaxation of the film alone, in VASP, 9 runs (117 atoms): 204 to 674 s each on 16 vCPUs (AMD EPYC, Intel Xeon).", "the search for sites and paths with the learned potential PET-MAD-S 1.6, 5 runs (119 atoms): 6,311 to 10,403 s each on 16 vCPUs (AMD EPYC, Intel Xeon).", "r²SCAN+rVV10 relaxation of the gas at a site, in VASP, 20 runs (119 atoms): 193 to 579 s each on 16 vCPUs (AMD EPYC, Intel Xeon).", "r²SCAN+rVV10 search for the saddle at a top, in VASP, 56 runs (119 atoms): 386 to 5,111 s each on 16 vCPUs (AMD EPYC, Intel Xeon).", "r²SCAN+rVV10 relaxations from both sides of the highest top, in VASP, 5 runs (119 atoms): 1,028 to 1,808 s each on 16 vCPUs (AMD EPYC).", "single points in r²SCAN+rVV10, in VASP, 10 runs (117 atoms): 239 to 446 s each on 16 vCPUs (AMD EPYC, Intel Xeon).", "r²SCAN+rVV10 vibrations of the gas in the held film, in VASP, 10 runs (119 atoms): 668 to 1,121 s each on 16 vCPUs (AMD EPYC)."]}